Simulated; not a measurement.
{"fragment": "Rh(C2H4)2(acac)", "formula": "RhC9H15O2", "covered_by": "CO*, 13 in the cell, or 7.3 a nm²", "abbreviations": {"acac": "acetylacetonate, C5H7O2"}, "face": "Rh(211)", "about": "Part of a network of reactions for the thermal atomic layer deposition of Rh on itself. The slab was cut from the crystal at rev-vdW-DF2's lattice (a = 3.811 Å), and is 8.4 Å thick, with its lowest 50% of atoms held. It has (111) terraces three atoms wide, between (100) steps. In rev-vdW-DF2's tests of this slab with Cl, CO and an adatom, a finer k-mesh than the energies' moved an energy of adsorption by up to 0.02 eV (1.3%), a wider cell (where the site was the same) by 0.006 eV (0.4%), and more held layers by 0.03 eV (1.7%), where the percentages are of those energies' mean size. The clean slab has no moment in rev-vdW-DF2, but r²SCAN+rVV10 has a magnetic state that is 2 meV an atom lower, which isn't used.", "method": "Plane-wave PAW DFT in our DFT code. rev-vdW-DF2 made the structures and vibrations, from starts that learned potentials proposed, and r²SCAN+rVV10, optB88-vdW and RPBE are single points on those structures. optB88-vdW is close kin to rev-vdW-DF2, so their agreement shows little. RPBE has no dispersion, so it binds large fragments too weakly, to the slab and to each other. A star marks what is adsorbed. Energies are electronic, with no zero-point energy unless they say so. PET-MAD ran with D3 dispersion. The slab is Rh120, with its lowest 60 atoms held, in a cell of 1.78 nm² by 30 Å, with a dipole correction. Its k-mesh is 2×2 shifted for structures and 2×2 shifted for energies, which are extrapolated from a Gaussian smearing of 0.2 eV. Each energy had a search for lower electronic states. rev-vdW-DF2's also tested for a magnet, and the other methods have spin only where it found one. In a bond or a structure the slab's atoms are marked (s) and the layer's (l), and z is from the slab's highest atom under the layer alone. Atoms count as bonded within 1.22 times the sum of their covalent radii plus 0.1 Å, and hollows of different stacking aren't told apart. Wavenumbers are with the slab held still, so by the reduced mass the stretch of a bond to one of its atoms is too low, by up to about half where that atom is much the lighter. The layer is held still too, so the stretch of a heavy atom's bond to one of its light atoms can be several times too low. The layer's copies are spectators, and whatever the equation names is added to them. Every structure has that same count, which stay whole on the slab but are arranged anew, and its energy is taken against the layer alone, as its own search arranged it, which needn't be the lowest way. What is added can squeeze the spectators into the rest of a small cell, which can cost more than on a wide face at this coverage. Only a metal atom that is added, bare or in a complex, may bond to spectators, and not if one of its ligands is their like. Any other bond to one counts as another species, and so as another step. Whether such a layer would form, or last at a process's temperature, isn't tested here.", "the_layer_alone_in_rev-vdW-DF2": {"copies_by_their_bonds": {"C to 2 Rh": 9, "C to 3 Rh": 4}}, "known_errors": ["Against 9 binding energies of H, O and small molecules on Ru, Rh and Ir, derived from measurements, the mean absolute error was 0.33 eV (29% of the mean size) in rev-vdW-DF2, 0.49 (43%) in r²SCAN+rVV10, 0.33 (29%) in optB88-vdW and 0.29 (25%) in RPBE. In rev-vdW-DF2, all of them were too strong. RPBE's error is mostly that of NH₃ and two alkanes, which it binds too weakly or not at all. In rev-vdW-DF2, 7 differences between them of over 0.2 eV (0.61 on average) were 25% off, and 100% had the right sign. So rev-vdW-DF2 missed our pass mark (0.2 eV and 25%, with differences under 50% off and 85% right in sign). Trends between faces are barely tested. No measured case had a halogen, a precursor or a large ligand, or was on Mo or a compound.", "In all 26 whole reactions that were checked against tabulated enthalpies (of metal halides, carbonyls and RuO₄), all four methods put the way from the gaseous precursor to the film too far uphill, by a mean 1.6 to 1.9 eV a molecule (47% to 57% of the mean size). Their spread doesn't show this error, and how it's shared among the steps is unknown.", "That check is of clean faces. Among spectators only two values were checked, water's binding among O on Ru and CO's barrier to burning among O on Rh (with 0.44 of a layer, against the measured 0.5), and the mean absolute error was 0.18 eV (20% of the mean size) in rev-vdW-DF2, 0.33 (37%) in r²SCAN+rVV10, 0.18 (21%) in optB88-vdW and 0.27 (30%) in RPBE. These are too few for a pass.", "A lower arrangement may exist. A fragment that is no step's reactant has seldom had such a start.", "Of 161 random states and tops on covered faces, a search twice as long from another seed found one lower by over 0.1 eV for 29 (18%), by 1.12 eV at most, and only a higher one for 25. It found one for 1 of the 2 that had none.", "In 14 random cases with no spin in the narrower cells, VASP's r²SCAN+rVV10 gave the saddles' heights over their two ends within 0.008 eV of this program's on average (1.0% of their mean size), and 0.04 eV at worst."], "search": "The learned potential PET-MAD relaxed 56 starts, and then 40 changes to the lowest. The starts brought the free molecule down onto the layer or into a hole in it, or took its poses from the clean face, so a lower form may lie behind a barrier. Another learned potential relaxed the lowest again. DFT relaxed 5 of the proposed structures.", "reaction": "Rh(C2H4)2(acac)(g) → Rh(C2H4)2(acac)*", "its_energy_eV": {"covered": {"rev-vdW-DF2": -1.6, "r²SCAN+rVV10": -2.11, "optB88-vdW": -1.84, "RPBE": 1.14, "range": "3.25 eV, 194% of their mean size (0.51 eV without RPBE)", "signs": "differ, but only by RPBE's"}, "clean": {"rev-vdW-DF2": -2.76, "r²SCAN+rVV10": -3.37, "optB88-vdW": -2.76, "RPBE": -0.04}}, "rise_from_the_clean_face_eV": {"rev-vdW-DF2": 1.16, "r²SCAN+rVV10": 1.27, "optB88-vdW": 0.93, "RPBE": 1.18, "range": "0.34 eV, 30% of their mean size (0.34 eV without RPBE)", "signs": "agree"}, "entrance": "PET-MAD pressed the molecule through the layer onto the slab and lifted it off in several ways, and DFT relaxed only the highest point of the lowest one or two, with the height of its centre held and springs that keep its bonds from stretching far, which can raise it. A point whose layer then moved by over 0.8 Å is passed over, so the easiest way in may be lower. It lay 2.7 Å from the slab, and at -0.24 eV against the free molecule in rev-vdW-DF2. So no clear barrier over the gas was seen, but the potential may hide one further in. The layer moved by up to 0.3 Å in that relaxation, so a point further in may lie higher.", "in_rev-vdW-DF2": {"bonded": "C to 1 Rh (×2); O to 1 Rh", "bonded_on_the_clean_face": "Rh to 2 Rh; C to 1 Rh (×3); H to 1 Rh; O to 1 Rh (×2)", "bonds_to_the_slab_Å": {"C20–Rh(s)": [2.17], "C22–Rh(s)": [2.32], "O27–Rh(s)": [2.1]}, "own_bonds_Å": {"Rh1–C2": 2.11, "Rh1–C5": 2.11, "C2–C5": 1.41, "Rh1–C8": 2.13, "Rh1–C11": 2.13, "C8–C11": 1.4, "C14–C18": 1.49, "Rh1–O19": 2.09, "C18–O19": 1.26, "C18–C20": 1.47, "C20–C22": 1.44, "C22–C23": 1.5, "Rh1–O27": 2.13, "C22–O27": 1.35}, "bader_charge_e": 0.42, "bader_charges_e": {"Rh1": 0.78, "C2": -0.07, "C5": -0.06, "C8": -0.07, "C11": -0.07, "C14": 0.01, "C18": 0.85, "O19": -1.07, "C20": -0.13, "C22": 0.53, "C23": 0.01, "O27": -1.04}, "work_function_eV": {"the_layer_alone": 6.81, "with_it": 5.49}, "wavenumbers_cm-1": "35 47 65 75 81 90 106 113 121 137 156 183 202 210 225 236 250 272 313 347 387 391 414 418 462 485 508 542 592 651 678 713 789 804 807 859 884 913 929 958 966 976 978 985 990 996 998 1129 1184 1190 1204 1221 1240 1259 1324 1328 1374 1388 1397 1410 1416 1418 1427 1491 1501 1535 2846 2868 2946 2997 3023 3026 3029 3033 3046 3068 3093 3098 3111 3123 3151", "to_the_nearest_spectators_Å": ["H25–O(l) 2.12", "H10–O(l) 2.42", "Rh1–O(l) 2.46"], "structure_Å": "Rh1 0.00 0.00 3.71; C2 -0.52 0.22 5.75; H3 0.32 0.05 6.42; H4 -1.00 1.20 5.86; C5 -1.22 -0.86 5.20; H6 -0.93 -1.89 5.42; H7 -2.24 -0.73 4.82; C8 1.49 -1.46 4.16; H9 1.21 -2.06 5.03; H10 1.70 -2.02 3.25; C11 2.03 -0.18 4.33; H12 2.19 0.26 5.32; H13 2.64 0.25 3.52; C14 -2.83 3.15 2.66; H15 -2.57 4.21 2.81; H16 -3.32 3.07 1.67; H17 -3.54 2.81 3.42; C18 -1.60 2.30 2.67; O19 -1.66 1.19 3.25; C20 -0.36 2.83 2.07; H21 -0.19 3.89 2.26; C22 0.80 2.03 1.80; C23 2.19 2.58 1.92; H24 2.55 2.38 2.94; H25 2.23 3.66 1.75; H26 2.87 2.05 1.23; O27 0.75 0.68 1.84; Rh(s) -0.40 2.63 -0.09; Rh(s) 0.12 0.02 -0.05; O(l) 1.88 5.73 1.41; O(l) 0.57 -4.06 2.64; O(l) -1.09 -1.57 2.16"}, "notes": ["Rh(C2H4)2(acac)* is bound differently on the clean face (Rh to 2 Rh; C to 1 Rh (×3); H to 1 Rh; O to 1 Rh (×2)), so the two faces' values are of unlike states."], "run_times": ["a search for a fragment's layers with the learned potential PET-MAD (192 atoms): 8,826 s on 16 vCPUs (AMD EPYC).", "anneals by molecular dynamics, and relaxations with a learned potential, and not DFT (146 atoms): 90 s on one shared H100.", "relaxations with a learned potential, and not DFT, 2 runs (146 to 173 atoms): 2 to 3 s each on one shared H100.", "rev-vdW-DF2 relaxation of a slab in our DFT code, 9 runs (146 to 173 atoms): 480 to 2,037 s each on 16 vCPUs (AMD EPYC, Intel Xeon).", "rev-vdW-DF2 single point on a slab in our DFT code, with a search for lower electronic states, 8 runs (146 to 173 atoms): 87 to 2,375 s each on 16 vCPUs (AMD EPYC, Intel Xeon).", "a search for a fragment's poses with the learned potential PET-MAD (147 atoms): 2,095 s on 16 vCPUs (AMD EPYC).", "a search for a fragment's poses among spectators with the learned potential PET-MAD (173 atoms): 3,590 s on 16 vCPUs (Intel Xeon).", "r²SCAN+rVV10 single point on a slab in our DFT code, with a search for lower electronic states, 4 runs (146 to 173 atoms): 292 to 840 s each on 16 vCPUs (AMD EPYC, Intel Xeon).", "optB88-vdW single point on a slab in our DFT code, with a search for lower electronic states, 4 runs (146 to 173 atoms): 104 to 854 s each on 16 vCPUs (AMD EPYC, Intel Xeon).", "RPBE single point on a slab in our DFT code, with a search for lower electronic states, 4 runs (146 to 173 atoms): 108 to 1,454 s each on 16 vCPUs (Intel Xeon).", "rev-vdW-DF2 force constants of an adsorbate by finite differences in our DFT code, 5 runs (173 atoms): 1,663 to 8,234 s each on 16 vCPUs (AMD EPYC, Intel Xeon).", "rev-vdW-DF2 relaxation with a molecule's height held in our DFT code, with the learned potential PET-MAD choosing the steps, 2 runs (173 atoms): 2,920 to 3,803 s each on 16 vCPUs (Intel Xeon)."]}